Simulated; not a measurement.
{"formula": "SrHfBr6", "space_group": "C2/m", "property": "band gap", "method": {"name": "HSE06, without phonons or spin–orbit coupling, but for the values that name the coupling", "program": "dft"}, "notes": ["HSE06's band edges were sought on its k-mesh, at points where the ground state's bands lie at or near their edges, and where its own levels pointed to a narrower gap. So a place that symmetry doesn't fix is usually taken from those bands, and is only rough.", "The change that spin–orbit coupling makes to the gap is from HSE06 made self-consistent with it.", "Coordinates of k are in the reciprocal axes of the conventional cell."], "values": {"band_gap_eV": 4.11, "gap_type": "indirect", "valence_top_at": "Γ", "conduction_bottom_at": "zone-boundary point k = (0, 1, 0)", "least_direct_gap_eV": 4.26, "least_direct_gap_at": "near k = (0.33, 1, −0.33)", "band_gap_with_spin_orbit_eV": 3.96, "least_direct_gap_with_spin_orbit_eV": 4.2}, "structure": {"cell": {"a": 7.134, "b": 11.394, "c": 6.875, "beta": 106.19}, "sites": [["Sr", "2a", 0, 0, 0], ["Hf", "2d", 0, 0.5, 0.5], ["Br", "4i", 0.2482, 0, 0.7086], ["Br", "8j", 0.1999, 0.3357, 0.7345]], "relaxed_in": "r²SCAN+rVV10", "starting_structure": "a calculated one from the Alexandria database"}, "ground_state": {"method": "r²SCAN+rVV10", "program": "dft", "energy_above_hull_meV_per_atom": 37, "band_gap_eV": 3.38, "band_gap_with_spin_orbit_eV": 3.23, "magnetic_order": "none"}, "notes_on_the_results": {"on_the_method": {"known_error": "In our tests on ten ionic halides to which it gave 4 to 6 eV, HSE06 was 1.1 to 2.6 eV narrower than the measured band gap."}}, "run_times": {"this_property": ["HSE06 single point with band energies, 2 runs (8 atoms): 15 s (18 k-points, bands at 1 k-point) and 16 s (3×3×3 k-mesh, bands at 8 k-points) on 16 vCPUs (Intel Xeon).", "HSE06+SOC single point with band energies (8 atoms, 18 k-points, bands at 1 k-point): 22 s on 16 vCPUs (AMD EPYC).", "Together these used 14 vCPU-minutes."]}}